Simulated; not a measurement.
{"series": "Substitutes for As, and its vacancy, at the perfect 60° dislocation (As core) in GaAs", "what_changes": "the defect", "about": "These values are gathered from the members' own records, and the series may have further members that aren't given here. A pair of members is compared in the methods that have both. The methods disagree on it if two put it in opposite orders, each by more than any stated margin, and it's otherwise too close to tell if one is within that margin. Signs are counted likewise. A percentage is null where the mean size is within the margin. Agreement between methods doesn't show that they're right.", "quantities": [{"quantity": "the binding energy at the best place found, with the Fermi level at mid-gap unless a note says otherwise, in eV (positive for attraction)", "methods_and_checks": ["Plane-wave PAW DFT, on periodic arrays of dislocations 1 to 4 nm apart. r²SCAN relaxed the structures, and the other methods are single points. This kind of calculation missed its small check against measurements. In Si, r²SCAN binds neutral O 44% and neutral B 90% more strongly than measured, and neutral Au 53% more weakly, though measurements average over sites. A weaker check of sites, mostly against images of nitride alloys, passed with 9 of 10: in eight cases in GaN, AlN and diamond (four from one experiment) r²SCAN puts the solute on the observed side of the core, as its size alone would, and in GaN it picks the dislocation that gathers more Al, but not the one that gathers more Mg. Binding energies in other hosts, and the charge levels, are unchecked."], "members": [{"member": "vacancy", "note": "Its charge is +1 at the core and +1 in the perfect crystal. Its record lists doubts.", "r²SCAN": 2.6, "HSE06": 2.62, "dielectric-dependent r²SCAN hybrid": 2.66}, {"member": "C", "note": "Its charge is −1 at the core and −1 in the perfect crystal. Its record lists doubts.", "r²SCAN": 0.59, "HSE06": 0.58, "dielectric-dependent r²SCAN hybrid": 0.62}, {"member": "N", "r²SCAN": 1.12, "HSE06": 1.14, "dielectric-dependent r²SCAN hybrid": 1.16}, {"member": "O", "note": "Its charge is +1 at the core and +1 in the perfect crystal. Its record lists doubts.", "r²SCAN": 1.83, "HSE06": 1.86, "dielectric-dependent r²SCAN hybrid": 1.9}, {"member": "Si", "note": "Its charge is +1 at the core and −1 in the perfect crystal. Its record lists doubts.", "r²SCAN": 0.71, "HSE06": 0.82, "dielectric-dependent r²SCAN hybrid": 0.75}, {"member": "P", "r²SCAN": 0.19, "HSE06": 0.19, "dielectric-dependent r²SCAN hybrid": 0.19}, {"member": "S", "note": "Its charge is +1 at the core and +1 in the perfect crystal. Its record lists doubts.", "r²SCAN": 0.58, "HSE06": 0.61, "dielectric-dependent r²SCAN hybrid": 0.6}, {"member": "Ga", "note": "Its charge is 0 at the core and −1 in the perfect crystal.", "r²SCAN": 1.96, "HSE06": 2.13, "dielectric-dependent r²SCAN hybrid": 2.06}, {"member": "Ge", "note": "Its charge is +1 at the core and −1 in the perfect crystal. Its record lists doubts.", "r²SCAN": 0.64, "HSE06": 0.76, "dielectric-dependent r²SCAN hybrid": 0.68}, {"member": "Se", "note": "Its charge is +1 at the core and +1 in the perfect crystal. Its record lists doubts.", "r²SCAN": 0.4, "HSE06": 0.41, "dielectric-dependent r²SCAN hybrid": 0.41}, {"member": "Sb", "r²SCAN": 0.38, "HSE06": 0.38, "dielectric-dependent r²SCAN hybrid": 0.39}, {"member": "Te", "note": "Its charge is +1 at the core and +1 in the perfect crystal. Its record lists doubts.", "r²SCAN": 0.37, "HSE06": 0.37, "dielectric-dependent r²SCAN hybrid": 0.37}, {"member": "Bi", "r²SCAN": 0.56, "HSE06": 0.54, "dielectric-dependent r²SCAN hybrid": 0.56}], "agreement": {"margin": 0.03, "all methods": {"on_each_member's_sign": {"agree": 13, "disagree": 0}, "on_each_pair's_order": {"agree": 72, "disagree": 0, "too_close_to_tell": 6}}, "HSE06 against r²SCAN": {"on_each_member's_sign": {"agree": 13, "disagree": 0}, "on_each_pair's_order": {"agree": 72, "disagree": 0, "too_close_to_tell": 6}, "mean_difference": 0.0369, "mean_absolute_difference_as_percent_of_the_mean_size": 4.5, "mean_absolute_difference_in_changes_between_members_as_percent_of_their_mean_size": 7.8}, "dielectric-dependent r²SCAN hybrid against r²SCAN": {"on_each_member's_sign": {"agree": 13, "disagree": 0}, "on_each_pair's_order": {"agree": 72, "disagree": 0, "too_close_to_tell": 6}, "mean_difference": 0.0323, "mean_absolute_difference_as_percent_of_the_mean_size": 3.5, "mean_absolute_difference_in_changes_between_members_as_percent_of_their_mean_size": 4.4}}}]}